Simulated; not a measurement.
{"formula": "CsAlThS4", "space_group": "P2_1/m", "property": "orbital make-up of the electronic states", "method": {"name": "r²SCAN+rVV10, with Löwdin's projections of the states", "program": "our DFT code", "known_error": "In our tests on 61 crystals, our DFT code and VASP agreed within 0.05 eV on a centre and 1 point on a share nine times in ten, but another choice of orbitals often changes a share by 10 to 60% of itself, and typically moves a centre by 0.1 eV, or by 0.3 for an early metal's d and 0.7 for a metal's p."}, "notes": ["Our DFT code projects the states on free atoms' orbitals, made orthogonal by Löwdin's method, and our own script averages over energy, so counts and shares are approximate.", "A shell's centre is the mean energy of the middle 80% of its filled states, over all its element's atoms, and its marks are the means around their 10% and 90% points. Its count includes its share of the bonds, so a formally empty shell has one too.", "Energies are from the valence-band top, and states are counted down to −12 eV, or −17 for Cs 5p, Al 3p, Th 6d and S 3p. A shell may have gaps between its marks, so its centre is a mean and needn't be a level. Weight in a distant band can pull a mark far out, and the centre too.", "The shares of the highest filled and the lowest empty state are means over any states that are degenerate with them. Those within 0.3 eV can differ, since a flatter band nearby can outweigh that state.", "In reality the 5f states of Th are much changed by spin–orbit coupling and by correlation, which are left out, so their figures are only a rough guide.", "The rest of the states lies in shells that aren't named, such as most elements' outer s, or in no orbital, as between the atoms. Most metals' empty p shells aren't projected on, so their neighbours' counts and shares take in part of that weight.", "The empty d shell of Cs isn't projected on, so the other atoms' shares take in part of that weight.", "The d shell of Th is wide enough to take in part of the neighbours' states, so its weight in the filled states can be too high.", "The f shell of Th is empty in the free atom, so its count is mixed in from other states, and its weight in the filled states depends much on the projection.", "r²SCAN puts the empty f levels of Th too low, so their share of the lowest empty states can be too high.", "These states are calculated without spin–orbit coupling, which would split Cs 5p, Th 5f and Th 6d.", "The remaining notes are on the crystal's structure and ground state.", "The gap in r²SCAN+rVV10 is typically 20 to 30% too narrow, by our tests."], "structure": {"cell": {"a": 6.553, "b": 6.673, "c": 9.432, "beta": 109.37}, "sites": [["Cs", "2e", 0.2381, 0.25, 0.4416], ["Al", "2e", 0.7167, 0.25, 0.8314], ["Th", "2e", 0.267, 0.25, 0.9493], ["S", "2e", 0.9155, 0.25, 0.6828], ["S", "2e", 0.9328, 0.25, 0.0713], ["S", "4f", 0.4842, 0.5061, 0.8026]], "relaxed_in": "r²SCAN+rVV10", "starting_structure": "a calculated one from the Alexandria database"}, "values": {"filled_shells": {"Cs 5p": {"electrons_per_atom": 6.0, "centre_eV": -7.5, "lower_mark_eV": -7.6, "upper_mark_eV": -7.2}, "Al 3p": {"electrons_per_atom": 1.6, "centre_eV": null, "lower_mark_eV": null, "upper_mark_eV": -2.0}, "Th 6d": {"electrons_per_atom": 2.2, "centre_eV": null, "lower_mark_eV": null, "upper_mark_eV": -1.2}, "Th 5f": {"electrons_per_atom": 0.6, "centre_eV": -1.48, "lower_mark_eV": -5.1, "upper_mark_eV": -0.6}, "S 3p": {"electrons_per_atom": 4.7, "centre_eV": -1.86, "lower_mark_eV": -3.8, "upper_mark_eV": -0.7}}, "shares_within_0.3_eV_of_the_valence_band_top_percent": {"S 3p": 93, "Th 5f": 3, "Th 6d": 2, "the rest": 2}, "shares_within_0.3_eV_of_the_conduction_band_bottom_percent": {"Th 6d": 52, "Th 5f": 25, "S 3p": 7, "Al 3p": 3, "the rest": 13}, "shares_of_the_highest_filled_state_percent": {"S 3p": 95, "Th 6d": 3, "the rest": 2}, "shares_of_the_lowest_empty_state_percent": {"Th 6d": 65, "S 3p": 8, "Th 5f": 7, "Al 3p": 2, "the rest": 17}}, "ground_state": {"method": "r²SCAN+rVV10", "program": "our DFT code", "energy_above_hull_meV_per_atom": 40, "magnetic_order": "none"}, "notes_on_the_results": {"notes": ["Part of Al 3p lies far down, among the s bands, which pull its lower mark down to −11.8 eV, and can pull its centre too, which comes out at −6.14 eV, so neither is given as a value.", "Part of Th 6d lies far down, among the s bands, which pull its lower mark down to −11.8 eV, and can pull its centre too, which comes out at −3.60 eV, so neither is given as a value.", "The highest energy at which Cs 5p holds most of the states is −7.30 eV, and the next band begins 2.25 eV above that."]}, "run_times": {"this_property": ["Our DFT code, r²SCAN+rVV10 single point with density of states (14 atoms, 48 k-points, 567-point k-mesh for the density of states): 75 s on 16 vCPUs (Intel Xeon)."]}}